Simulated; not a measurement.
{"formula": "Mg2AlTaN4", "space_group": "Pmn2_1", "property": "electronic permittivity and Born charges", "method": {"name": "HSE06 perturbation theory, with the ions held, on the structure from r²SCAN", "program": "dft", "known_error": "In our tests of HSE06 on 19 crystals without moments, the electronic permittivity was typically 2% from the measured one, and at worst 35% too low."}, "notes": ["The indices and the reflectance, at normal incidence, hold well below the gap and above the vibrations, and the polarisability is by Clausius and Mossotti's relation. A single permittivity is a mean over directions, and the single index and the reflectance follow from the mean electronic permittivity. The principal indices are listed lowest first, and the birefringence is their spread.", "Tensors have x along a and y in the plane of a and b, and a Born tensor is that of the atom at its site's listed position, with a row for each direction of the field. An element's sites are numbered in the structure's order.", "The structure's stability wasn't tested in HSE06.", "The values leave out spin–orbit coupling.", "The remaining notes are on the crystal's structure and ground state.", "The gap in r²SCAN is typically 20 to 30% too narrow, by our tests."], "structure": {"cell": {"a": 6.572, "b": 5.822, "c": 5.156}, "sites": [["Mg", "4b", 0.2498, 0.1669, 0], ["Al", "2a", 0, 0.3327, 0.4915], ["Ta", "2a", 0, 0.6586, 0.9934], ["N", "2a", 0, 0.3492, 0.1252], ["N", "2a", 0, 0.6388, 0.6194], ["N", "4b", 0.2466, 0.1827, 0.589]], "relaxed_in": "r²SCAN", "starting_structure": "a calculated one from the Alexandria database"}, "values": {"electronic_permittivity": 4.62, "refractive_index": 2.15, "principal_refractive_indices": [2.079, 2.16, 2.204], "birefringence": 0.126, "reflectance_below_the_gap": 0.133, "electronic_polarisability_Å3_per_formula_unit": 12.9, "electronic_permittivity_tensor": [[4.67, 0, 0], [0, 4.32, 0], [0, 0, 4.86]], "born_charges_e": [{"site": "Mg", "mean": 2.01, "tensor": [[1.71, 0.12, -0.14], [-0.19, 2.25, 0.01], [0.22, 0.19, 2.08]]}, {"site": "Al", "mean": 2.79, "tensor": [[3.43, 0, 0], [0, 2.03, -0.18], [0, 0.62, 2.9]]}, {"site": "Ta", "mean": 3.6, "tensor": [[3.81, 0, 0], [0, 2.97, -0.03], [0, -0.31, 4.02]]}, {"site": "N1", "mean": -2.5, "tensor": [[-1.83, 0, 0], [0, -3.06, 0.61], [0, 0.7, -2.62]]}, {"site": "N2", "mean": -2.59, "tensor": [[-1.76, 0, 0], [0, -1.79, -0.2], [0, -0.32, -4.23]]}, {"site": "N3", "mean": -2.65, "tensor": [[-3.53, -0.73, 0.38], [-0.39, -2.33, 0.32], [0.29, 0.15, -2.11]]}]}, "ground_state": {"method": "r²SCAN", "program": "dft", "energy_above_hull_meV_per_atom": 54, "magnetic_order": "none"}, "run_times": {"this_property": ["HSE06 single point (16 atoms, 3×3×3 k-mesh): 8 s on 16 vCPUs (AMD EPYC).", "HSE06 DFPT permittivity and Born charges with their ground state (16 atoms, 3×3×3 k-mesh, further k-points of its own for the field's response): 43 s on 16 vCPUs (Intel Xeon).", "Together these used 14 vCPU-minutes."]}}